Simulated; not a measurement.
{"formula": "SrMnOSe", "space_group": "P2_1/m", "property": "band gap", "method": {"name": "HSE06, without phonons or spin–orbit coupling", "program": "dft", "known_error": "In our tests on 44 magnetic insulators of 3d metals, HSE06 missed the measured gap, mostly an edge of absorption, by 0.7 eV on average, and was usually too wide."}, "notes": ["Excitations within a partly filled d shell can absorb light far below this gap.", "Coordinates of k are in the reciprocal axes of the conventional cell.", "The remaining notes are on the crystal's structure and ground state.", "r²SCAN can choose the wrong magnetic order, or give one to a crystal that really has none."], "structure": {"cell": {"a": 6.951, "b": 4.144, "c": 7.058, "beta": 118.63}, "sites": [["Sr", "2e", 0.1257, 0.25, 0.3666], ["Mn", "2e", 0.5602, 0.25, 0.1704], ["O", "2e", 0.8167, 0.25, 0.4401], ["Se", "2e", 0.6797, 0.25, 0.8797]], "relaxed_in": "r²SCAN", "starting_structure": "a calculated one from the Open Quantum Materials Database"}, "values": {"band_gap_eV": 2.97, "gap_type": "direct", "valence_top_at": "Γ", "conduction_bottom_at": "Γ", "least_direct_gap_eV": 2.97}, "ground_state": {"method": "r²SCAN", "program": "dft", "energy_above_hull_meV_per_atom": 70, "band_gap_eV": 2.05, "magnetic_order": "antiferromagnetic"}, "notes_on_the_results": {"notes": ["The valence bands are as high at the zone-boundary point k = (0.5, 0, 0), to within 0.01 eV.", "The remaining notes are on the crystal's structure and ground state.", "The crystal's relaxation began in space group P4/nmm with 8 atoms in the primitive cell, and didn't keep that symmetry."]}, "run_times": {"this_property": ["HSE06 single point with band energies (8 atoms, 45 k-points, bands at 8 k-points, spin-polarised): 51 s on 16 vCPUs (AMD EPYC)."]}}